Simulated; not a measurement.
{"formula": "CsPbCl3", "space_group": "Pm-3m", "property": "the elastic constants, and the bulk, shear and Young's moduli", "method": {"name": "small strains, starting from the crystal as relaxed in RPBE", "program": "our DFT code", "run_in": "RPBE", "as_run": ["Our DFT code strained the relaxed crystal, in RPBE."], "in_general": "The cell is strained slightly along each independent direction, its atoms are relaxed, and the elastic constants are read from the stresses, in the ground state's own method and magnetic order. The moduli are Hill's means for a dense polycrystal at 0 K. They say how a perfect crystal gives at first, and nothing of when it yields or breaks. Our DFT code, VASP or ABINIT gives the forces and stresses, and our own scripts fit the constants to them. Outside our DFT code they also relax the atoms, and they correct VASP's stress for its cutoff."}, "notes": ["Our DFT code strained the relaxed crystal, in RPBE."], "values": {"bulk_modulus_in_GPa": 18, "shear_modulus_in_GPa": 9, "Young's_modulus_in_GPa": 22}, "structure": {"cell": {"a": 5.859}, "sites": [["Cs", "1a", 0, 0, 0], ["Pb", "1b", 0.5, 0.5, 0.5], ["Cl", "3c", 0, 0.5, 0.5]], "relaxed_in": "RPBE", "starting_structure": "a calculated one from the Materials Project"}, "notes_on_the_results": {"notes": ["Elastic constants in GPa (atoms relaxed under strains of about 1%): C₁₁ = 39.1, C₁₂ = 7.9, C₄₄ = 5.7.", "A polycrystal, by Hill's mean: bulk modulus 18.3 GPa, shear modulus 8.7 GPa, Young's modulus 22.5 GPa, Poisson's ratio 0.30."]}, "run_times": {"this_calculation": ["Our DFT code, RPBE relaxation in a fixed cell for the elastic constants, 2 runs (5 atoms, 5×5×5 k-mesh, 1 step): 4 to 5 s each on 4 vCPUs (Intel Xeon)."]}}